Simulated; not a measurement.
{"film": "amorphous In–Ga–Zn oxide (In:Ga:Zn = 3:1:2)", "defect": "two H in an oxygen vacancy", "method": "Plane-wave PAW DFT in VASP 6.6.1, with the potentials In_d, Ga_d_GW, Zn, O and H, at 450 eV, in a periodic amorphous cell of about 72 metal atoms, made self-consistent at the one k-point (¼, ¼, ¼). Each run begins with a rough one in PBEsol, which in a charged cell gives a BRMIX warning, as it starts from neutral atoms. Every run is a single point at a structure that r²SCAN relaxed in our DFT code, in a cell that a learned potential had quenched. A defect's structure is a minimum from a search about one site. It needn't be the lowest there, nor its charge the stable one. The cell has one defect for about 100 O, and a uniform background cancels any charge. Its O are matched to the perfect film's by the least movement, which also names any vacant site, and a distance from the defect is from the nearest of that site and its H. r²SCAN and LAK are meta-GGAs, and HSE06 is a screened hybrid. A quadrupole coupling, as NMR sees it, is C_Q = eQV_zz/h, where V_zz is the largest principal value in size of the electric field gradient at the nucleus, with the atoms at rest and no spin. η is that tensor's asymmetry, from 0 to 1, and near 1 the sign of C_Q means little. Q is 2.85783 for ²H, −25.58 for ¹⁷O, 772 for ¹¹⁵In, 107 for ⁷¹Ga and 122 for ⁶⁷Zn, in mb (Pyykkö, Mol. Phys. 116, 1328, 2018), the last good to 8%. The cores are frozen, so their polarisation is left out. The atoms described are any H, any hydroxyl's O, the nearest metal to any H on metal and, where electrons are trapped, the nearby metal or pair of metals whose spheres gain most s electrons in r²SCAN. Beside an H, those must also match the metals that hold the electrons in our DFT code. If that leaves no O or no metal, the most changed one is added, which is that within 4 Å whose 1s level the defect moves most, up or down. In, Ga and Zn count as bonded to O within 2.65, 2.35 and 2.5 Å, and to H within 2.45, 2.2 and 2.25, and H to O within 1.3.", "film's_making": "The film is modelled by 7 cubic, periodic and stoichiometric cells of 168 atoms, with no surface and no hydrogen of their own. A learned potential cooled each from a melt, at 10 K/ps from 1,900 to 700 K, at no pressure. 1 more of this film's cells was dropped for beginning to crystallise. r²SCAN relaxed the cells to zero pressure, though a cube keeps a shear stress of about 1 GPa, and aged them: it put a vacancy (neutral, and +2) or a proton at each O, or a hydride beside each metal atom, relaxed, undid that and relaxed again, and kept any form that was over 0.04 eV lower with no O–O or metal–metal bond. A wider search can still find lower ones. A sputtered or ALD film isn't made so, and its structure may differ.", "known_errors": "Against PySCF's r²SCAN with all electrons in 11 small molecules, the gradients at In, Ga and Zn were on average 10 to 12% too small with the usual potentials, and 2 to 4% with semicore ones, which free the next s and p shells. With either they were about 4% too small at O, and 3% too large at H. In four cells of amorphous InGaZnO₄, semicore potentials raised In's by 10%, Ga's by 9% and Zn's by 4%. No value here is corrected for that. In five defects' cells with the usual potentials, a cutoff of 600 eV or four k-points moved an element's in r²SCAN by under 1% on average. No larger cell was tried, and no second code has repeated a film.", "lab_check": "Against seven measured couplings of Zn, Ga and O in crystalline oxides and hydroxides, r²SCAN's median miss was 20%, which misses our bar of 15%, LAK's 20% and HSE06's 18%. r²SCAN's were 20 to 26% too small at three Ga, 43% at the one Zn, and up to 17% too large at three O. With semicore potentials, which we tried afterwards, its median miss was 18%. We found none at In or H, or in a film.", "series": "Quadrupole couplings: pairs of H in oxygen vacancies in amorphous In–Ga–Zn oxide (In:Ga:Zn = 3:1:2)", "cell": {"name": "cell 4, site 73, from a later search", "atoms_with_no_defect": "In36 Ga12 Zn24 O96", "side_Å": 12.93, "film's_density_g/cm³": 6.19}, "charge": "0", "hydrogen_is": "two H on metals", "metals_about_the_vacant_site_in_the_perfect_film": "In2GaZn", "atoms_within_4_Å_of_the_defect_or_described_below,_by_their_numbers_in_this_cell,_xyz_in_Å": "the vacant site: -0.30 -0.19 0.17; H 167: 0.00 0.00 0.00; H 168: 0.13 -2.66 -3.24; Ga 46: 1.08 -3.57 -4.25; Zn 67: -1.31 -1.76 -3.14; In 24: 1.84 0.18 0.21; In 3: -1.39 0.60 -1.33; Ga 45: -1.36 0.81 1.91; O 143: 2.24 -3.66 -2.47; O 155: -2.59 0.78 0.53; O 82: -0.45 -3.74 -5.49; O 96: -0.75 -0.75 2.65; O 87: -0.49 -0.01 -3.06; Zn 49: -1.55 -2.61 -0.26; O 153: 0.07 2.34 -1.50; O 131: -0.19 2.19 1.75; O 115: -2.32 -3.89 -2.60; O 156: -2.41 -1.34 -1.41; Ga 37: 1.22 -4.30 -1.10; Zn 65: -2.24 -3.98 -4.67; O 118: -2.42 -1.86 -4.74; Ga 47: 0.35 3.04 0.20; O 78: 2.56 -2.83 -5.11; O 76: 2.47 0.07 -1.85; O 141: 2.54 -1.74 0.24; O 161: 0.15 -3.24 -0.04; O 137: 2.11 0.18 2.34; O 110: 0.02 -5.55 -1.90; O 80: 1.28 -5.46 -4.43; O 103: 2.15 2.38 0.73; O 148: -2.93 -2.52 1.12; Ga 41: -1.83 -5.39 -1.62; Zn 58: -1.38 -1.31 -6.39; Zn 57: -3.95 -1.05 0.12; In 6: 1.22 1.10 -3.37; In 18: 3.44 -1.97 -1.61; Zn 52: -0.45 -6.37 -4.03; In 33: 1.15 -1.20 3.67; O 152: -2.73 2.14 -1.87; Zn 53: 2.08 -1.48 -6.45", "about_this_form": ["The perfect film here is a lower form of the cell, to which the search for this defect led.", "The film doesn't go back once this defect is undone, so its changes include a lasting rearrangement."], "nuclei": [{"nucleus": "²H of atom 167", "is": "an H on metal", "neighbours_(and_how_many_O_each_metal_has)": "In at 1.86 Å (4 O), In at 2.02 Å (5 O); nearest O at 2.75 and 2.78 Å", "C_Q_MHz": {"r²SCAN": 0.055, "LAK": 0.057, "HSE06": 0.057}, "η": {"r²SCAN": 0.2, "LAK": 0.2, "HSE06": 0.2}}, {"nucleus": "²H of atom 168", "is": "an H on metal", "neighbours_(and_how_many_O_each_metal_has)": "Ga at 1.66 Å (4 O), Zn at 1.70 Å (4 O); nearest O at 2.46 and 2.56 Å", "C_Q_MHz": {"r²SCAN": 0.085, "LAK": 0.088, "HSE06": 0.088}, "η": {"r²SCAN": 0.15, "LAK": 0.15, "HSE06": 0.15}}, {"nucleus": "¹⁷O of atom 115", "is": "the most changed O within 4 Å", "neighbours_(and_how_many_O_each_metal_has)": "Ga at 1.85 Å (4 O), Zn at 1.95 Å (5 O), Zn at 2.08 Å (5 O), Zn at 2.43 Å (4 O)", "from_the_defect_Å": 2.82, "in_the_perfect_film": "Ga at 1.81 Å (4 O), Zn at 1.94 Å (5 O), Zn at 1.98 Å (5 O)", "moved_from_there_Å": 0.19, "in_the_perfect_film_in_r²SCAN": {"C_Q_MHz": 4.6, "η": 0.84}, "C_Q_MHz": {"r²SCAN": -3.36, "LAK": -3.22, "HSE06": -3.51}, "η": {"r²SCAN": 0.94, "LAK": 0.91, "HSE06": 0.94}}, {"nucleus": "¹¹⁵In of atom 24", "is": "the nearest metal to an H on metal", "neighbours": "O at 2.04, 2.15, 2.16 and 2.28 Å; H at 1.86 Å; nearest metal Ga at 3.23 Å", "from_the_defect_Å": 1.86, "in_the_perfect_film": "O at 2.06, 2.11, 2.13, 2.14 and 2.33 Å; nearest metal In at 3.17 Å", "moved_from_there_Å": 0.1, "in_the_perfect_film_in_r²SCAN": {"C_Q_MHz": 145, "η": 0.51}, "C_Q_MHz": {"r²SCAN": 168, "LAK": 165, "HSE06": 183}, "η": {"r²SCAN": 0.33, "LAK": 0.32, "HSE06": 0.33}}, {"nucleus": "⁷¹Ga of atom 46", "is": "the nearest metal to an H on metal", "neighbours": "O at 1.86, 1.91, 1.98 and 2.13 Å; H at 1.66 Å; nearest metal Zn at 3.15 Å", "from_the_defect_Å": 1.66, "in_the_perfect_film": "O at 1.78, 1.82, 1.87 and 1.89 Å; nearest metal Zn at 3.07 Å", "moved_from_there_Å": 0.42, "in_the_perfect_film_in_r²SCAN": {"C_Q_MHz": -18.9, "η": 0.29}, "C_Q_MHz": {"r²SCAN": 13.2, "LAK": 13.4, "HSE06": 13.5}, "η": {"r²SCAN": 0.56, "LAK": 0.58, "HSE06": 0.56}}], "other_atoms_within_4_Å": {"columns": "the atom (and its neighbours), its distance from the defect in Å, C_Q in MHz in the perfect film in r²SCAN, the same here in r²SCAN, LAK and HSE06, and η here in r²SCAN", "rows": ["Zn 67 (4 O and 1 H, was 4 O) 1.70 21.3 -13.3 -13.4 -13.6 0.47", "In 3 (5 O and 1 H, was 6 O) 2.02 216 -181 -178 -193 0.93", "Ga 45 (4 O, was 5 O) 2.28 2.4 12.6 12.9 13.1 0.54", "O 143 (InGa2) 2.46 4.34 3.68 3.42 3.92 0.48", "O 155 (In2GaZn) 2.51 2.47 -1.96 -1.92 -2.03 0.52", "O 82 (InGaZn, was GaZn2) 2.56 -3.96 4.49 4.30 4.67 0.71", "O 96 (In2Ga) 2.58 5.19 5.10 4.74 5.36 0.52", "O 87 (In2Zn) 2.72 4.32 4.74 4.28 5.05 0.57", "Zn 49 (3 O, was 4 O) 2.76 -24.0 48.3 49.1 49.0 0.59", "O 153 (In3Ga) 2.78 -2.96 -2.85 -2.76 -2.92 0.21", "O 131 (InGa2) 2.80 5.26 5.35 5.04 5.52 0.53", "O 156 (InZn4) 2.88 0.69 1.19 1.14 1.25 0.10", "Ga 37 (4 O) 2.92 -16.9 -18.9 -19.0 -19.7 0.42", "Zn 65 (5 O) 3.06 -16.6 12.6 12.8 12.8 0.57", "O 118 (GaZn3) 3.06 -3.01 -2.58 -2.46 -2.72 0.78", "Ga 47 (4 O) 3.07 22.6 22.4 22.7 23.3 0.14", "O 78 (Ga2Zn) 3.07 5.49 5.66 5.31 5.89 0.80", "O 76 (In3Zn) 3.08 2.68 2.30 2.14 2.48 0.58", "O 141 (In3) 3.09 3.65 4.24 3.83 4.56 0.41", "O 161 (InGaZn) 3.09 6.57 5.52 5.25 5.67 0.25", "O 137 (In4) 3.16 1.20 1.10 1.04 1.17 0.77", "O 110 (Ga2Zn2) 3.19 -4.24 -3.96 -3.81 -4.10 0.77", "O 80 (GaZn3) 3.26 2.38 1.54 1.48 1.58 0.62", "O 103 (In3Ga) 3.29 -3.60 3.63 3.46 3.73 0.95", "O 148 (In2Zn2) 3.64 -2.72 1.54 1.43 1.67 0.77", "Ga 41 (4 O) 3.74 -20.6 -10.0 -10.0 -10.4 0.59", "Zn 58 (4 O) 3.74 26.6 22.8 23.4 23.0 0.32", "Zn 57 (5 O) 3.75 17.1 16.8 17.2 17.0 0.54", "In 6 (6 O) 3.75 -353 355 351 374 0.56", "In 18 (6 O) 3.76 -296 -301 -298 -316 0.71", "Zn 52 (4 O) 3.84 37.0 37.8 38.7 38.3 0.50", "In 33 (6 O) 3.92 270 257 255 269 0.62", "O 152 (In3Zn) 3.94 1.74 1.51 1.42 1.54 0.24", "Zn 53 (4 O) 3.94 16.2 14.2 14.4 14.3 0.83"]}, "run_times": ["r²SCAN ground state, with core levels and field gradients, in VASP, 2 runs (168 to 169 atoms): 584 to 904 s each on 16 vCPUs (AMD EPYC, Intel Xeon).", "LAK ground state, with core levels and field gradients, in VASP (169 atoms): 812 s on 16 vCPUs (AMD EPYC).", "HSE06 ground state, with core levels and field gradients, in VASP (169 atoms): 4,476 s on 16 vCPUs (AMD EPYC)."]}